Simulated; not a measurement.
{"formula": "Hf9In2Ga", "space_group": "P4/mmm", "property": "orbital make-up of the electronic states", "method": {"name": "r²SCAN, with Löwdin's projections of the states", "program": "our DFT code", "known_error": "In our tests on 61 crystals, our DFT code and VASP agreed within 0.05 eV on a centre and 1 point on a share nine times in ten, but another choice of orbitals often changes a share by 10 to 60% of itself, and typically moves a centre by 0.1 eV, or by 0.3 for an early metal's d and 0.7 for a metal's p."}, "notes": ["Our DFT code projects the states on free atoms' orbitals, made orthogonal by Löwdin's method, and our own script averages over energy, so counts and shares are approximate.", "A shell's centre is the mean energy of the middle 80% of its filled states, over all its element's atoms, and its marks are the means around their 10% and 90% points. Its count includes its share of the bonds, so a formally empty shell has one too.", "Energies are from the Fermi level, and states are counted down to −17 eV. A shell may have gaps between its marks, so its centre is a mean and needn't be a level. Weight in a distant band can pull a mark far out, and the centre too.", "Densities of states are of both spins, and are converged to about 5%, except beside narrow peaks and in dips. Those at the Fermi level are averaged over about 0.1 eV, so beside a steep edge they take in its tail.", "The rest of the states lies in shells that aren't named, such as most elements' outer s, or in no orbital, as between the atoms. Most metals' empty p shells aren't projected on, so their neighbours' counts and shares take in part of that weight.", "These states are calculated without spin–orbit coupling, which would split Hf 5d and In 5p."], "values": {"filled_shells": {"Hf 5d": {"electrons_per_atom": 3.1, "centre_eV": -1.66, "lower_mark_eV": -4.4, "upper_mark_eV": -0.3}, "In 5s": {"electrons_per_atom": 1.0, "centre_eV": -6.6, "lower_mark_eV": -7.9, "upper_mark_eV": -4.1}, "In 5p": {"electrons_per_atom": 2.5, "centre_eV": -2.78, "lower_mark_eV": -5.2, "upper_mark_eV": -1.2}, "Ga 4s": {"electrons_per_atom": 1.1, "centre_eV": -7.03, "lower_mark_eV": -8.2, "upper_mark_eV": -4.6}, "Ga 4p": {"electrons_per_atom": 2.5, "centre_eV": -2.74, "lower_mark_eV": -4.9, "upper_mark_eV": -1.1}}, "states_at_the_fermi_level_per_eV_per_atom": 0.72, "mean_states_per_eV_per_atom_in_ranges_from_the_fermi_level": {"−1.5 to 0 eV": 0.84, "−0.3 to 0 eV": 0.86, "0 to 0.3 eV": 0.6, "0 to 1.5 eV": 0.83}, "shares_at_the_fermi_level_percent": {"Hf 5d": 81, "In 5p": 5, "Ga 4p": 3, "the rest": 10}, "states_at_the_fermi_level_per_eV_per_atom_of_its_element": {"Hf 5d": 0.78, "In 5s": 0.018, "In 5p": 0.23, "Ga 4s": 0.02, "Ga 4p": 0.23}}, "structure": {"cell": {"a": 4.377, "c": 13.117}, "sites": [["Hf", "1a", 0, 0, 0], ["Hf", "2e", 0, 0.5, 0.5], ["Hf", "2g", 0, 0, 0.33], ["Hf", "4i", 0, 0.5, 0.1602], ["In", "2h", 0.5, 0.5, 0.3305], ["Ga", "1c", 0.5, 0.5, 0]], "relaxed_in": "r²SCAN", "starting_structure": "a calculated one from the Alexandria database"}, "ground_state": {"method": "r²SCAN", "program": "our DFT code", "energy_above_hull_meV_per_atom": 35, "magnetic_order": "none"}, "notes_on_the_results": {"notes": ["Within 1.5 eV of the Fermi level the density of states, per eV and atom and averaged over about 0.1 eV, is highest (1.40) at +0.65 eV. It stays above half of that from +0.38 to +1.13 eV. Within 1.5 eV of the Fermi level it is lowest (0.19) at the upper end of that range."]}, "run_times": {"this_property": ["Our DFT code, r²SCAN single point with density of states (12 atoms, 192 k-points, 1,125-point k-mesh for the density of states): 25 s on 16 vCPUs (Intel Xeon)."]}}